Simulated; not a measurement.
{"fragment": "Al(CH3CH(CH2)CH3)2(dmap)", "formula": "AlC13H30NO", "abbreviations": {"CH3CH(CH2)CH3": "isobutyl, C4H9", "dmap": "1-dimethylamino-2-propoxide, C5H12NO"}, "face": "θ-CuAl₂(001)", "about": "Part of a network of reactions for the thermal atomic layer deposition of CuAl2 on itself. The slab was cut from the crystal at rev-vdW-DF2's lattice (a = 6.044, c = 4.870 Å), and is 7.1 Å thick, with its lowest 55% of atoms held and Al outermost. In rev-vdW-DF2 it had the lowest surface energy of 29 endings of 9 low-index faces that aren't polar, each in its smallest cell, at chemical potentials midway between those of the film's equilibria with its two neighbouring solids. In rev-vdW-DF2's tests of this slab with Cl, CO and an adatom, a finer k-mesh than the energies' moved an energy of adsorption by up to 0.07 eV (5.8%), a wider cell (where the site was the same) by 0.02 eV (1.8%), and more held layers by 0.10 eV (8.0%), where the percentages are of those energies' mean size. The film is taken to be this form of the crystal, though it may grow in another, or be amorphous.", "method": "Plane-wave PAW DFT. rev-vdW-DF2 made the structures and vibrations, from starts that learned potentials proposed, and r²SCAN+rVV10, optB88-vdW and RPBE are single points on those structures. optB88-vdW is close kin to rev-vdW-DF2, so their agreement shows little, and RPBE has no dispersion, so it binds large fragments too weakly. A star marks what is adsorbed. Each fragment is alone in its cell on a clean face, where a film that grows is crowded and rough. Energies are electronic, with no zero-point energy unless they say so. The slab is Al80Cu30, with its lowest 60 atoms held, in a cell of 1.83 nm² by 27.5 Å, with a dipole correction. Its k-mesh is 2×2 shifted for structures and 3×3 for energies, which are extrapolated from a Gaussian smearing of 0.2 eV. Each energy had a search for lower electronic states. rev-vdW-DF2's also tested for a magnet, and the other methods have spin only where it found one. Free molecules and solids were relaxed in rev-vdW-DF2 too, in cells and meshes of their own, and each method has one cutoff for them and the slab. Atoms count as bonded within 1.22 times the sum of their covalent radii plus 0.1 Å, and hollows of different stacking aren't told apart. Wavenumbers are with the slab held still, so by the reduced mass the stretch of a bond to one of its atoms is too low, by up to about half where that atom is much the lighter.", "search": "The learned potential PET-MAD relaxed 112 starts, which were made by docking it at random sites. It then tried 96 changes to the lowest. Another learned potential relaxed 144 more starts. DFT relaxed 5 of the proposed structures. Its state came from none of those searches' starts, but from a second search or a saddle's descent.", "known_errors": ["Against 9 binding energies of H, O and small molecules on Ru, Rh and Ir, derived from measurements, the mean absolute error was 0.33 eV (29% of the mean size) in rev-vdW-DF2, 0.49 (43%) in r²SCAN+rVV10, 0.33 (29%) in optB88-vdW and 0.29 (25%) in RPBE. In rev-vdW-DF2, all of them were too strong. RPBE's error is mostly that of NH₃ and two alkanes, which it binds too weakly or not at all. In rev-vdW-DF2, 7 differences between them of over 0.2 eV (0.61 on average) were 25% off, and 100% had the right sign. So rev-vdW-DF2 missed our pass mark (0.2 eV and 25%, with differences under 50% off and 85% right in sign). Trends between faces are barely tested. No measured case had a halogen, a precursor or a large ligand, or was on Mo or a compound.", "In all 26 whole reactions that were checked against tabulated enthalpies (of metal halides, carbonyls and RuO₄), all four methods put the way from the gaseous precursor to the film too far uphill, by a mean 1.6 to 1.9 eV a molecule (47% to 57% of the mean size). Their spread doesn't show this error, and how it's shared among the steps is unknown.", "A random 75 early fragments were searched again, about three times as hard and from another seed. In rev-vdW-DF2 that found a state over 0.1 eV lower (3% of a mean formation energy) in 6 of them, by at most 0.8 eV. The larger ones among them had had about 50 to 65 starts on PET-MAD, where later ones have 112."], "first_starts_that_became_something_else_on_PET-MAD": {"Al(CH3CH(CH2)CH3)(dmap)* + CH3CH(CH2)CH3*": 8}, "adsorption_energy_eV": {"reaction": "Al(CH3CH(CH2)CH3)2(dmap)(g) → Al(CH3CH(CH2)CH3)2(dmap)*", "rev-vdW-DF2": -1.75, "r²SCAN+rVV10": -1.74, "optB88-vdW": -1.97, "RPBE": 0.23, "range": "2.20 eV, 155% of their mean size (0.23 eV without RPBE)", "signs": "differ, but only by RPBE's"}, "formation_energy_eV": {"reaction": "Al(solid) + 13 CH4(g) + H2O(g) + NH3(g) → Al(CH3CH(CH2)CH3)2(dmap)* + 13.5 H2(g)", "rev-vdW-DF2": 6.33, "r²SCAN+rVV10": 7.46, "optB88-vdW": 5.76, "RPBE": 11.17, "range": "5.41 eV, 70% of their mean size (1.70 eV without RPBE)", "signs": "agree"}, "desorption": {"about": "Whole, by detailed balance with an ideal gas, assuming that every collision sticks with no barrier, on 15 sites a nm². It may react sooner. The adsorbate's atoms vibrate harmonically on a rigid slab, with imaginary modes and those under 50 cm⁻¹ raised to that, which understates the entropy of what is loosely bound.", "°C": [200, 300, 400], "rev-vdW-DF2_zero_point_change_on_adsorbing_eV": -0.02, "free_energy_of_adsorption_at_10_Pa_eV": {"rev-vdW-DF2": [-0.24, 0.07, 0.37], "r²SCAN+rVV10": [-0.23, 0.08, 0.39], "optB88-vdW": [-0.46, -0.15, 0.15]}, "log10_rate_constant_per_s": {"rev-vdW-DF2": [1.1, 4.3, 6.4], "r²SCAN+rVV10": [1.3, 4.4, 6.5], "optB88-vdW": [-1.2, 2.3, 4.8], "range": [2.5, 2.1, 1.7]}, "unbound_at_this_structure_or_too_weakly_bound_for_a_rate_in": ["RPBE"]}, "in_rev-vdW-DF2": {"bonded": "Al to 2 Al; O to 1 Al; N to 1 Al", "bonds_to_the_slab_Å": {"Al1–Al(s)": [2.68, 3.11], "O34–Al(s)": [1.87], "N38–Al(s)": [2.24]}, "own_bonds_Å": {"Al1–C2": 2.01, "C2–C5": 1.53, "C5–C7": 1.53, "C5–C11": 1.53, "Al1–C15": 2.02, "C15–C18": 1.54, "C18–C20": 1.53, "C18–C24": 1.53, "C28–C32": 1.52, "Al1–O34": 1.92, "C32–O34": 1.45, "C32–C35": 1.54, "C35–N38": 1.49, "N38–C39": 1.49, "N38–C43": 1.48}, "bader_charge_e": -0.58, "bader_charges_e": {"Al1": 2.06, "C2": -0.63, "C5": 0.08, "C7": 0.02, "C11": 0.02, "C15": -0.64, "C18": 0.09, "C20": 0.02, "C24": 0.01, "C28": 0.02, "C32": 0.47, "O34": -1.45, "C35": 0.28, "N38": -1.09, "C39": 0.27, "C43": 0.28}, "work_function_eV": {"clean": 4.06, "with_it": 3.57}, "largest_move_of_a_slab_atom_Å": 0.43, "wavenumbers_cm-1": "27 30 35 51 64 69 71 77 83 99 111 127 142 152 158 173 185 193 199 235 245 252 258 273 275 283 289 303 317 335 345 379 383 400 413 415 429 442 472 501 573 582 606 634 658 796 808 818 849 885 890 904 914 928 930 936 938 975 977 995 1000 1036 1039 1047 1070 1087 1113 1139 1141 1143 1147 1154 1162 1184 1188 1213 1260 1272 1286 1293 1296 1304 1330 1335 1337 1354 1355 1357 1367 1379 1380 1392 1403 1417 1419 1425 1425 1427 1429 1433 1436 1440 1442 1443 1444 1447 1448 1450 2711 2843 2853 2884 2884 2889 2893 2895 2906 2908 2911 2913 2920 2922 2941 2943 2970 2973 2975 2979 2980 2981 2982 2994 2995 3008 3013 3022 3023 3025", "poses_and_their_eV_above_it_on_the_structures_mesh": [["Al to 2 Al; O to 1 Al; N to 1 Al", 0.0], ["O to 1 Al", 0.13], ["O to 1 Al", 0.14], ["O to 1 Al", 0.22]], "structure_Å": "Al1 0.00 0.00 2.68; C2 -1.18 1.52 3.27; H3 -1.45 1.29 4.32; H4 -2.14 1.51 2.71; C5 -0.59 2.94 3.22; H6 -0.41 3.20 2.15; C7 0.77 3.05 3.91; H8 1.17 4.08 3.85; H9 0.69 2.78 4.98; H10 1.51 2.38 3.45; C11 -1.57 3.99 3.77; H12 -1.80 3.78 4.83; H13 -2.51 3.98 3.21; H14 -1.14 5.00 3.71; C15 1.21 -0.55 4.20; H16 0.88 -1.47 4.72; H17 1.01 0.26 4.93; C18 2.73 -0.64 3.95; H19 3.01 0.13 3.20; C20 3.53 -0.36 5.22; H21 3.29 -1.10 6.01; H22 4.62 -0.41 5.03; H23 3.31 0.64 5.63; C24 3.11 -2.00 3.38; H25 4.19 -2.06 3.14; H26 2.56 -2.21 2.44; H27 2.88 -2.81 4.10; C28 -2.37 -1.89 4.17; H29 -1.64 -1.37 4.82; H30 -2.83 -2.70 4.75; H31 -3.15 -1.18 3.87; C32 -1.69 -2.46 2.93; H33 -2.45 -2.99 2.32; O34 -1.20 -1.38 2.10; C35 -0.54 -3.43 3.27; H36 -0.50 -3.62 4.36; H37 0.41 -2.97 2.98; N38 -0.61 -4.75 2.59; C39 0.60 -5.52 2.99; H40 1.50 -5.00 2.62; H41 0.65 -5.61 4.09; H42 0.56 -6.52 2.54; C43 -1.80 -5.49 3.08; H44 -1.83 -6.49 2.62; H45 -1.75 -5.59 4.18; H46 -2.72 -4.96 2.81; Al(s) 1.18 0.39 0.31; Al(s) -1.06 -1.63 0.25; Al(s) -0.59 -4.74 0.35"}, "run_times": ["a search for a fragment's poses with the learned potential PET-MAD (156 atoms): 2,304 s on 16 vCPUs (Intel Xeon).", "relaxations with a learned potential, and not DFT (156 atoms): 51 s on one shared H100.", "rev-vdW-DF2 relaxation of a slab, 6 runs (110 to 156 atoms): 31 to 378 s each on 16 vCPUs (AMD EPYC, Intel Xeon).", "rev-vdW-DF2 single point on a slab, with a search for lower electronic states, 3 runs (110 to 156 atoms): 26 to 293 s each on 16 vCPUs (AMD EPYC).", "r²SCAN+rVV10 single point on a slab, with a search for lower electronic states, 2 runs (110 to 156 atoms): 165 to 611 s each on 16 vCPUs (AMD EPYC, Intel Xeon).", "optB88-vdW single point on a slab, with a search for lower electronic states, 2 runs (110 to 156 atoms): 61 to 89 s each on 16 vCPUs (AMD EPYC).", "RPBE single point on a slab, with a search for lower electronic states, 2 runs (110 to 156 atoms): 47 to 90 s each on 16 vCPUs (AMD EPYC).", "rev-vdW-DF2 force constants of an adsorbate by finite differences in the DFT code, 8 runs (156 atoms): 732 to 2,989 s each on 16 vCPUs (AMD EPYC, Intel Xeon)."]}